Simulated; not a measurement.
{"formula": "As2Se3", "space_group": "P2_1/c", "property": "core-level binding energy in X-ray photoemission", "of": {"line": "As 3d5/2"}, "method": {"name": "HSE06 without the valence electrons' spin–orbit coupling, with a core electron taken out of one atom in a supercell of 60 atoms, and the valence electrons relaxed (ΔSCF)", "program": "dft", "known_error": "In our tests without moments, this calculation in HSE06 put 15 measured lines of elements past Ti too low by 0.4 to 2.8 eV, so only differences between one element's crystals should be set against measurements."}, "notes": ["The hole leaves the supercell charged. The DFT code adds 0.20 eV for its periodic images, with the electrons' permittivity of 7.0 to 11.2 that it gives in r²SCAN.", "Counted from the valence band's top, an energy tells as much of that top as of the atom's charge, and a spectrum that is counted from the Fermi level would lie higher.", "The sites of As are numbered as the structure lists them, and a value without a site is the mean over its atoms.", "The energies are the calculation's own, with no measured line to set their scale. In the supercell, the DFT code's search for a lower state of the electrons was off. Satellites, vibrations and surfaces are left out.", "The remaining notes are on the crystal's structure and ground state.", "The gap in r²SCAN+rVV10 is typically 20 to 30% too narrow, by our tests."], "values": {"binding_energy_from_the_valence_band_top_eV": 41.08, "binding_energy_from_the_valence_band_top_by_site_eV": {"As1": 41.1, "As2": 41.06}, "counted_from": "the valence band's top"}, "structure": {"cell": {"a": 4.327, "b": 10.001, "c": 12.799, "beta": 109.23}, "sites": [["As", "4e", 0.1074, 0.1756, 0.4892], ["As", "4e", 0.374, 0.1972, 0.7646], ["Se", "4e", 0.1291, 0.6195, 0.5972], ["Se", "4e", 0.3164, 0.0914, 0.3468], ["Se", "4e", 0.4409, 0.7022, 0.3782]], "relaxed_in": "r²SCAN+rVV10", "starting_structure": "a measured one from the Crystallography Open Database"}, "ground_state": {"method": "r²SCAN+rVV10", "program": "dft", "energy_above_hull_meV_per_atom": 0, "magnetic_order": "none"}, "notes_on_the_results": {"notes": ["The same calculation in plain r²SCAN gives a mean of 42.17 eV. Part of that difference is the core's own, and alike in all of the element's crystals."]}, "run_times": {"this_property": ["HSE06 single point (20 atoms, 12 k-points): 36 s on 16 vCPUs (AMD EPYC).", "r²SCAN DFPT permittivity and Born charges with their ground state (20 atoms, 40 k-points, further k-points of its own for the field's response): 2.4 min on 16 vCPUs (AMD EPYC).", "pydefect, image-charge correction: 1 s on 4 vCPUs (AMD EPYC).", "HSE06 ΔSCF core-level binding energy from a ground state and a spin-polarised core-hole run, 2 runs (60 atoms, 4 k-points): 35 to 80 min each on 32 vCPUs.", "r²SCAN+rVV10 single point (20 atoms, 12 k-points): 12 s on 4 vCPUs (AMD EPYC).", "r²SCAN single point (20 atoms, 12 k-points): 12 s on 4 vCPUs (AMD EPYC).", "r²SCAN ΔSCF core-level binding energy from a ground state and a spin-polarised core-hole run, 2 runs (60 atoms, 4 k-points): 1.8 to 2.2 min each on 16 vCPUs (AMD EPYC).", "Together these used 63 vCPU-hours."]}}